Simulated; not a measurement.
{"material": "amorphous Ge₂₅Sb₂₅Te₂₆Se₂₄", "family": "infrared chalcogenide glasses", "design": {"base": "Se", "second": "Ge", "second_percent": 25, "third": "Te", "third_percent": 26, "fourth": "Sb", "fourth_percent": 25}, "nominal_atomic_percent": {"Ge": 25.0, "Sb": 25.0, "Se": 24.0, "Te": 26.0}, "method": "One cell of this glass, which learned potentials quenched from the melt and DFT then relaxed. One cell's values scatter about the glass's. The melts were cooled under a load, which was chosen to bring six trial glasses near their measured densities. So fast a quench leaves more disorder than a real glass has, and the composition may really crystallise or unmix. The cells were relaxed in r²SCAN+rVV10 at one k-point, without spin, first by VASP and then more tightly by our DFT code, which moved this cell's atoms by up to 0.08 Å. The density, the neighbours, the spectrum and HSE06's levels are our DFT code's, of the cells as it left them. The moduli, the formation energy and any dielectric constant are VASP's, of the cells as VASP had left them. A cell counts as relaxed if no force is over 0.15 eV/Å. A learned potential proposes how the ions follow a strain or a field, and directions in which it slides are pinned. That can leave one cell's modulus a fifth too high. The moduli are Voigt's averages, an upper bound. Neighbours are counted within 0.4 Å of the sum of their covalent radii but not across four-membered rings, and their means are over the atoms. The mean bond length averages each kind of bond's median. The formation energy is from the elements' crystals and molecules, whose runs had their own cutoff and k-meshes, with no correction. The electrons' responses are plain r²SCAN's. The spectrum is our DFT code's, of independent electrons on a 2×2×2 mesh, with the empty bands raised by HSE06's shift. Tauc's line is fitted where α is 100,000 to 400,000 per cm. The index is at 1550 nm, from that spectrum alone. The index leaves out the defects' absorption, below the Tauc gap or under 0.25 eV in r²SCAN. From that cut up to the foot of the range of Tauc's fit, or to 0.2 eV above the cut if that is higher, ε₂ is capped by a curve of Tauc's form, (1 − cut/E)², which is scaled to meet the spectrum there, so that ε₂ falls to zero with no step. That shape is a choice. The cut, and the share of ε₂ that the cap keeps, are the whole glass's. A nearly gapless cell's index can be a fifth from the others'. In plain r²SCAN this cell's gap is 0.30 eV at Γ, but 0.20 eV on the spectrum's mesh, so a gap at Γ overstates its band gap.", "check_against_measurements": {"summary": "Against measurements on chalcogenide films and glasses, this method's mean error, and its root-mean-square error in a change, were: density 3% low and 4% (32 cases, and 1 with no value); Young's modulus 14% low and 20% (32 cases); index 7% high and 11% (18 cases); dielectric constant κ 4% high and 24% (8 cases, and 2 with no value); Tauc gap 22% low and 29% (27 cases). Over amorphous materials of all sorts, they were 1% high and 2% for 50 bond lengths, and 1% high and 13% for 53 coordination numbers. Between like materials the Tauc gap did no better than predicting no change. There were too few cases to judge dielectric constant κ. No formation energy or thermal conductivity was compared. The check didn't have the cap on the spectrum, or our DFT code's relaxation, spectra and levels, so the errors with those are untested.", "properties": {"density": {"bar": "met", "least_change_taken_as_resolved": "10%"}, "Young's modulus": {"bar": "missed, with an error in a change of 20%, against a bar of 13% and 44% for predicting no change", "least_change_taken_as_resolved": "22%"}, "refractive index": {"bar": "missed, with an error in a change of 11%, against a bar of 3.5% and 22% for predicting no change", "least_change_taken_as_resolved": "13%"}, "mean bond length": {"bar": "missed, with an error in a change of 2.7% among films, against a bar of 2% and 22% for predicting no change", "least_change_taken_as_resolved": "4%"}, "mean coordination number": {"bar": "missed, with an error in a change of 13% (15% among films), against a bar of 10% and 69% for predicting no change", "least_change_taken_as_resolved": "17%"}}, "failed": {"Tauc gap, between like materials": "an error in a change of 29%, against a bar of 9% and 24% for predicting no change"}}, "atoms_in_the_cell": {"Ge": 24, "Sb": 24, "Se": 23, "Te": 25}, "density_g_per_cm3": 5.53, "youngs_modulus_gpa": null, "mean_coordination": 2.833, "mean_bond_length_angstrom": 2.667, "formation_energy_ev_per_atom": -0.046, "refractive_index": 4.541, "tauc_gap_ev": 0.605, "bulk_modulus_gpa": null, "shear_modulus_gpa": null, "hse06_gap_between_levels_at_gamma_ev": 0.5, "failures": ["It gave no response to a field. The electrons didn't reach self-consistency."], "structure_from_the_learned_potential": {"cubic_cell_side_angstrom": 14.249, "positions_angstrom": {"Ge": [[0.921, 4.287, 10.488], [1.871, 10.402, 8.3], [3.058, 9.326, 6.364], [12.166, 1.428, 14.022], [9.33, 8.346, 6.996], [5.505, 8.028, 0.326], [12.193, 11.563, 11.825], [1.759, 2.698, 13.961], [2.792, 7.402, 2.971], [8.931, 0.148, 0.952], [12.435, 3.406, 5.652], [4.146, 4.576, 12.137], [3.294, 3.178, 7.83], [3.011, 5.403, 4.395], [13.684, 10.628, 0.751], [9.992, 12.038, 5.309], [2.752, 5.478, 6.852], [3.485, 9.809, 11.612], [8.872, 13.228, 3.218], [10.961, 2.431, 11.87], [13.621, 5.584, 9.076], [1.754, 6.811, 0.656], [12.274, 7.296, 0.358], [0.735, 13.945, 1.121]], "Sb": [[7.349, 3.265, 2.557], [6.368, 0.626, 7.421], [13.545, 5.442, 4.128], [14.0, 11.694, 5.242], [11.944, 13.682, 6.122], [5.382, 12.87, 1.87], [3.254, 12.581, 9.044], [8.974, 8.409, 12.739], [5.684, 11.023, 8.589], [11.408, 11.849, 1.65], [14.065, 7.14, 12.496], [9.618, 6.657, 3.534], [10.515, 1.619, 4.85], [10.971, 13.834, 8.86], [1.367, 1.164, 4.831], [5.614, 2.507, 0.325], [1.69, 1.888, 9.629], [7.849, 3.89, 13.231], [6.818, 10.214, 13.498], [8.952, 4.575, 9.517], [6.731, 5.806, 6.195], [4.036, 11.004, 4.498], [11.424, 4.794, 7.754], [13.505, 10.317, 7.769]], "Se": [[0.11, 0.376, 13.151], [5.285, 4.627, 4.267], [2.833, 5.747, 10.564], [10.435, 8.868, 0.603], [0.597, 6.456, 7.189], [6.313, 5.42, 11.679], [9.032, 4.641, 5.118], [5.721, 9.164, 11.237], [1.353, 3.94, 3.352], [9.528, 2.437, 1.201], [1.918, 13.013, 5.974], [3.634, 1.846, 5.854], [1.462, 11.717, 1.407], [12.796, 7.515, 10.186], [2.036, 8.796, 10.048], [14.092, 4.282, 12.589], [3.197, 12.153, 11.629], [13.99, 10.047, 12.685], [7.743, 8.136, 5.157], [3.485, 4.873, 0.187], [13.759, 8.482, 1.845], [4.303, 7.329, 7.206], [14.242, 2.272, 6.817]], "Te": [[10.583, 5.08, 11.762], [7.676, 11.071, 2.27], [12.227, 2.06, 9.567], [5.128, 8.585, 3.06], [10.615, 13.52, 13.363], [11.646, 7.336, 6.35], [9.062, 1.654, 7.352], [13.519, 12.497, 9.591], [6.964, 13.3, 9.707], [1.183, 8.744, 4.633], [5.776, 3.218, 8.606], [8.428, 1.804, 11.281], [8.092, 7.276, 9.021], [11.858, 5.066, 1.797], [10.198, 10.092, 10.805], [12.828, 14.194, 2.646], [9.477, 10.87, 7.656], [6.618, 0.392, 3.747], [6.288, 11.81, 5.911], [3.026, 9.112, 14.11], [7.797, 5.997, 1.429], [6.612, 14.172, 13.836], [2.937, 0.929, 1.776], [3.577, 1.967, 11.882], [11.328, 10.141, 4.106]]}}, "structure_relaxed_by_dft": {"cubic_cell_side_angstrom": 14.268, "positions_angstrom": {"Ge": [[0.995, 4.322, 10.449], [1.861, 10.4, 8.364], [3.06, 9.304, 6.436], [12.157, 1.225, 14.045], [9.395, 8.358, 6.984], [5.425, 8.067, 0.227], [12.173, 11.582, 11.81], [1.787, 3.024, 14.061], [2.719, 7.474, 3.023], [8.782, 0.132, 0.864], [12.5, 3.484, 5.674], [4.347, 4.531, 12.188], [3.331, 3.212, 7.82], [2.987, 5.468, 4.438], [13.564, 10.666, 0.841], [9.769, 12.026, 5.352], [2.745, 5.523, 6.892], [3.461, 9.693, 11.665], [8.852, 13.339, 3.152], [11.127, 2.352, 11.895], [13.662, 5.585, 9.054], [1.647, 6.762, 0.777], [12.329, 7.303, 0.386], [0.767, 13.964, 1.175]], "Sb": [[7.312, 3.258, 2.507], [6.576, 0.708, 7.1], [13.608, 5.407, 4.016], [13.966, 11.793, 5.291], [11.835, 13.683, 6.127], [5.286, 12.774, 1.719], [3.364, 12.495, 9.088], [8.965, 8.325, 12.815], [5.885, 11.056, 8.599], [11.358, 12.012, 1.791], [14.14, 7.229, 12.527], [9.594, 6.657, 3.513], [10.605, 1.647, 4.788], [11.018, 13.916, 8.897], [1.374, 1.172, 4.854], [5.6, 2.621, 0.237], [1.72, 1.905, 9.65], [7.992, 3.915, 13.226], [6.801, 10.184, 13.403], [8.871, 4.622, 9.771], [6.73, 5.789, 6.124], [3.948, 10.989, 4.531], [11.434, 4.901, 7.731], [13.492, 10.305, 7.766]], "Se": [[0.037, 0.164, 13.224], [5.239, 4.669, 4.215], [2.927, 5.689, 10.561], [10.427, 8.793, 0.654], [0.661, 6.594, 7.251], [6.751, 5.346, 11.358], [9.008, 4.608, 5.05], [5.609, 8.762, 11.37], [1.411, 3.925, 3.355], [9.499, 2.405, 1.212], [1.886, 13.066, 6.074], [3.683, 1.883, 5.846], [1.324, 11.703, 1.578], [12.795, 7.474, 10.27], [1.893, 8.818, 10.133], [14.211, 4.272, 12.596], [3.397, 12.058, 11.66], [13.954, 10.1, 12.788], [7.851, 8.19, 5.092], [3.394, 5.0, 0.336], [13.657, 8.557, 1.987], [4.368, 7.345, 7.228], [0.02, 2.346, 6.845]], "Te": [[10.752, 5.002, 11.9], [7.69, 11.1, 2.156], [12.348, 2.082, 9.559], [5.1, 8.612, 3.032], [10.481, 13.457, 13.339], [11.702, 7.385, 6.286], [9.222, 1.796, 7.328], [13.551, 12.478, 9.57], [6.938, 13.504, 9.535], [1.137, 8.817, 4.71], [5.903, 3.249, 8.38], [8.561, 1.762, 11.37], [8.123, 7.298, 8.968], [11.95, 4.974, 1.73], [10.172, 10.015, 10.898], [12.884, 0.046, 2.741], [9.592, 10.845, 7.758], [6.461, 0.315, 3.601], [6.244, 11.832, 5.889], [2.925, 9.129, 14.195], [7.725, 6.015, 1.461], [6.466, 14.255, 13.756], [2.985, 0.88, 1.929], [3.409, 1.908, 11.938], [11.295, 10.222, 4.093]]}}, "structure_as_vasp_had_left_it": {"cubic_cell_side_angstrom": 14.274, "positions_angstrom": {"Ge": [[1.001, 4.327, 10.455], [1.84, 10.391, 8.38], [3.049, 9.321, 6.439], [12.18, 1.269, 14.076], [9.393, 8.362, 6.987], [5.428, 8.047, 0.276], [12.169, 11.619, 11.794], [1.805, 3.009, 14.048], [2.714, 7.476, 3.011], [8.797, 0.139, 0.899], [12.502, 3.472, 5.66], [4.368, 4.498, 12.173], [3.335, 3.226, 7.826], [2.976, 5.461, 4.426], [13.585, 10.679, 0.822], [9.826, 12.027, 5.358], [2.733, 5.528, 6.884], [3.466, 9.696, 11.678], [8.878, 13.353, 3.2], [11.139, 2.361, 11.908], [13.657, 5.588, 9.061], [1.649, 6.749, 0.76], [12.328, 7.32, 0.38], [0.78, 13.981, 1.176]], "Sb": [[7.292, 3.276, 2.518], [6.544, 0.68, 7.1], [13.616, 5.406, 4.004], [13.986, 11.755, 5.277], [11.884, 13.707, 6.122], [5.314, 12.762, 1.743], [3.33, 12.501, 9.098], [8.965, 8.334, 12.825], [5.862, 11.059, 8.621], [11.375, 12.015, 1.782], [14.136, 7.259, 12.521], [9.592, 6.662, 3.534], [10.595, 1.632, 4.757], [10.995, 13.934, 8.879], [1.387, 1.171, 4.844], [5.591, 2.611, 0.233], [1.709, 1.905, 9.633], [7.998, 3.919, 13.247], [6.793, 10.179, 13.44], [8.881, 4.613, 9.771], [6.72, 5.787, 6.145], [3.914, 11.053, 4.546], [11.43, 4.889, 7.73], [13.475, 10.295, 7.773]], "Se": [[0.051, 0.202, 13.236], [5.229, 4.656, 4.227], [2.955, 5.672, 10.55], [10.429, 8.814, 0.659], [0.651, 6.606, 7.259], [6.761, 5.361, 11.371], [8.994, 4.598, 5.054], [5.627, 8.798, 11.371], [1.409, 3.897, 3.345], [9.495, 2.424, 1.228], [1.934, 13.022, 6.043], [3.691, 1.872, 5.861], [1.35, 11.714, 1.537], [12.778, 7.485, 10.268], [1.916, 8.792, 10.137], [14.232, 4.274, 12.607], [3.375, 12.061, 11.678], [13.95, 10.119, 12.768], [7.845, 8.195, 5.096], [3.419, 4.999, 0.313], [13.683, 8.567, 1.968], [4.36, 7.35, 7.22], [0.03, 2.354, 6.844]], "Te": [[10.746, 5.012, 11.92], [7.713, 11.104, 2.192], [12.351, 2.086, 9.562], [5.09, 8.621, 3.045], [10.513, 13.487, 13.378], [11.699, 7.379, 6.279], [9.207, 1.774, 7.304], [13.551, 12.501, 9.547], [6.916, 13.512, 9.562], [1.125, 8.822, 4.712], [5.916, 3.262, 8.372], [8.572, 1.759, 11.382], [8.118, 7.297, 8.97], [11.947, 4.985, 1.722], [10.143, 10.06, 10.908], [12.904, 0.043, 2.747], [9.595, 10.859, 7.766], [6.48, 0.327, 3.621], [6.244, 11.839, 5.904], [2.925, 9.121, 14.205], [7.73, 6.027, 1.454], [6.485, 14.244, 13.775], [2.998, 0.881, 1.953], [3.414, 1.875, 11.92], [11.332, 10.206, 4.094]]}}, "notes_on_the_results": {"why_null": "Values of youngs_modulus_gpa, bulk_modulus_gpa and shear_modulus_gpa that aren't known to be sound are left out."}, "run_times": ["melt and quench on a learned NEP in LAMMPS, and an anneal on PET-MAD-S 1.6, 6 runs (96 to 104 atoms): 1,272 to 1,415 s each on 4 vCPUs (AMD EPYC).", "r²SCAN+rVV10 relaxation in our DFT code, 6 runs (96 to 104 atoms): 93 to 207 s each on 8 vCPUs (AMD EPYC).", "r²SCAN optical spectrum and HSE06 levels in our DFT code, 6 runs (96 to 104 atoms): 131 to 178 s each on 16 vCPUs (AMD EPYC, Intel Xeon)."]}